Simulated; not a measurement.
{"formula": "CsLuCdTe3", "space_group": "Cmcm", "property": "orbital make-up of the electronic states", "method": {"name": "r²SCAN+rVV10, with Löwdin's projections of the states", "program": "our DFT code", "known_error": "In our tests on 61 crystals, our DFT code and VASP agreed within 0.05 eV on a centre and 1 point on a share nine times in ten, but another choice of orbitals often changes a share by 10 to 60% of itself, and typically moves a centre by 0.1 eV, or by 0.3 for an early metal's d and 0.7 for a metal's p."}, "notes": ["Our DFT code projects the states on free atoms' orbitals, made orthogonal by Löwdin's method, and our own script averages over energy, so counts and shares are approximate.", "A shell's centre is the mean energy of the middle 80% of its filled states, over all its element's atoms, and its marks are the means around their 10% and 90% points. Its count includes its share of the bonds, so a formally empty shell has one too.", "In our tests against measurement (in arXiv:1505.05245 and arXiv:2007.11150), r²SCAN put the d states of Zn and Cd 1.6 to 3.2 eV too high.", "Energies are from the valence-band top, and states are counted down to −12 eV, or −17 for Cs 5p, Lu 5d, Cd 4d, Te 5s and Te 5p. A shell may have gaps between its marks, so its centre is a mean and needn't be a level. Weight in a distant band can pull a mark far out, and the centre too.", "The shares of the highest filled and the lowest empty state are means over any states that are degenerate with them. Those within 0.3 eV can differ, since a flatter band nearby can outweigh that state.", "The rest of the states lies in shells that aren't named, such as most elements' outer s, or in no orbital, as between the atoms. Most metals' empty p shells aren't projected on, so their neighbours' counts and shares take in part of that weight.", "The empty d shell of Cs isn't projected on, so the other atoms' shares take in part of that weight.", "The d shell of Lu is wide enough to take in part of the neighbours' states, so its weight in the filled states can be too high.", "r²SCAN puts Lu's filled 4f levels too high, so their centre is too shallow.", "These states are calculated without spin–orbit coupling, which would split Cs 5p, Lu 4f and Te 5p.", "The remaining notes are on the crystal's structure and ground state.", "The gap in r²SCAN+rVV10 is typically 20 to 30% too narrow, by our tests.", "With spin–orbit coupling a gap in r²SCAN+rVV10 is usually too narrow, so it needn't be nearer the real one than the gap without."], "values": {"filled_shells": {"Cs 5p": {"electrons_per_atom": 6.0, "centre_eV": -8.66, "lower_mark_eV": -8.9, "upper_mark_eV": -8.4}, "Lu 5d": {"electrons_per_atom": 1.9, "centre_eV": null, "lower_mark_eV": null, "upper_mark_eV": -1.2}, "Lu 4f": {"electrons_per_atom": 14.0, "centre_eV": -5.2, "lower_mark_eV": -5.2, "upper_mark_eV": -5.2}, "Cd 4d": {"electrons_per_atom": 10.0, "centre_eV": -8.62, "lower_mark_eV": -9.1, "upper_mark_eV": -8.3}, "Te 5s": {"electrons_per_atom": 1.8, "centre_eV": -10.61, "lower_mark_eV": -11.3, "upper_mark_eV": -7.7}, "Te 5p": {"electrons_per_atom": 4.9, "centre_eV": -1.95, "lower_mark_eV": -3.8, "upper_mark_eV": -0.8}}, "shares_within_0.3_eV_of_the_valence_band_top_percent": {"Te 5p": 94, "Lu 5d": 2, "Cd 4d": 1, "the rest": 2}, "shares_within_0.3_eV_of_the_conduction_band_bottom_percent": {"Lu 5d": 60, "Te 5p": 7, "Te 5s": 1, "the rest": 31}, "shares_of_the_highest_filled_state_percent": {"Te 5p": 97, "Cd 4d": 1, "the rest": 1}, "shares_of_the_lowest_empty_state_percent": {"Lu 5d": 60, "Te 5p": 4, "Te 5s": 1, "the rest": 35}}, "structure": {"cell": {"a": 4.438, "b": 16.738, "c": 11.662}, "sites": [["Cs", "4c", 0, 0.2507, 0.25], ["Lu", "4a", 0, 0, 0], ["Cd", "4c", 0, 0.5422, 0.25], ["Te", "4c", 0, 0.9365, 0.25], ["Te", "8f", 0, 0.3771, 0.5419]], "relaxed_in": "r²SCAN+rVV10", "starting_structure": "a measured one from the Crystallography Open Database"}, "ground_state": {"method": "r²SCAN+rVV10", "program": "our DFT code", "energy_above_hull_meV_per_atom": 0, "magnetic_order": "none"}, "notes_on_the_results": {"notes": ["Part of Lu 5d lies far down, among the s bands, which pull its lower mark down to −10.3 eV, and can pull its centre too, which comes out at −3.05 eV, so neither is given as a value.", "The highest energy at which Cs 5p holds most of the states is −8.87 eV, with no empty range between that and the next filled states."]}, "run_times": {"this_property": ["Our DFT code, r²SCAN+rVV10 single point with density of states (12 atoms, 108 k-points, 845-point k-mesh for the density of states): 59 s on 16 vCPUs (AMD EPYC)."]}}